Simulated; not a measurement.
{"formula": "Tb3Si2S8I", "space_group": "C2/c", "property": "relaxed structure and formation energy", "method": {"name": "r²SCAN", "program": "our DFT code", "known_error": "On compounds of trivalent lanthanides with 4f in the core in our tests, it missed measured volumes by 1.5% and five formation enthalpies by 0.1 eV per atom on average. Its competing phases and elements may have used any of our builds. Put on one zero, their energies agreed within 0.13 meV per atom in nine of ten, but about one magnetic run in fifty ended in another state."}, "notes": ["A learned potential took the relaxation's first steps, and DFT finished it. No distortion of lower symmetry was looked for, except any that an order of spins or orbitals brings, so the crystal may be unstable against one.", "The values with spin–orbit coupling rest on a further run, with no atom moved. All the others leave it out.", "The hull is built from a list of measured and predicted phases of these elements, in the same method. Most of those were relaxed by a learned potential and then loosely by DFT, which in a few left the potential's cell as it was.", "A label such as Tb1 counts that element's sites, in the structure's order.", "Our list of phases has no other structure of this formula, so none was compared.", "Tb is calculated as trivalent, with its 4f electrons held in the core, so their moment and levels are left out. Its PAW file is pslibrary's, regenerated with an added f projector that was set by agreement with VASP.", "Holding 4f in the core leaves false steps in formation energy from one lanthanide to the next. The energy above the hull mostly cancels these steps. A frozen 4f shell overstates the lanthanides' contraction. In our r²SCAN tests against measured cells, insulators' volumes were typically 2% too large with Pr or Nd and 1 to 2% too small with Dy to Tm, against 0.5% too large with Y, La or Lu.", "The gap in r²SCAN is usually too narrow, but the 4f levels that are left out, above all Pr's and Tb's, can really lie inside a wide gap, and make the real one narrower still.", "With spin–orbit coupling a gap in r²SCAN is usually too narrow, so it needn't be nearer the real one than the gap without.", "Its values with spin–orbit coupling are our DFT code's without it, plus the changes that VASP finds in r²SCAN, since our DFT code can't add it with our PAW files that hold 4f electrons in the core."], "values": {"formation_energy_eV_per_atom": -1.634, "energy_above_hull_meV_per_atom": 13, "band_gap_eV": 2.85, "gap_is_direct": true, "least_direct_gap_eV": 2.85, "density_g_per_cm3": 4.8, "volume_Å3_per_atom": 22.62, "magnetic_order_without_4f_moments": "none", "formation_energy_with_spin_orbit_eV_per_atom": -1.628, "band_gap_with_spin_orbit_eV": 2.75, "least_direct_gap_with_spin_orbit_eV": 2.75, "dimensions_of_bonding": 3, "is_polar": false, "nearest_neighbours_Å": {"Si–S": 2.11, "Tb–S": 2.84, "Tb–I": 3.1}, "neighbours": {"Tb1": "8 S (6 at 2.84 to 3.05 and 2 at 3.45 Å) and 1 I at 3.10 Å", "Tb2": "8 S at 2.86 to 3.01 Å and 1 I at 3.47 Å", "Si": "4 S (3 at 2.11 and 1 at 2.12 Å) [SiS₄ tetrahedron, angles 105 to 116°]", "S1": "1 Si at 2.11 Å and 3 Tb (1 at 2.90, 1 at 3.05 and 1 at 3.45 Å)", "S2, S3 and S4": "1 Si at 2.11 to 2.12 Å and 3 Tb at 2.84 to 3.01 Å", "I": "3 Tb (1 at 3.10 and 2 at 3.47 Å)"}, "shortest_distances_of_other_pairs_Å": {"Tb–Si": 3.58}, "lowest_mixture_of_other_formulas": [{"formula": "Tb4Si3S12", "space_group": "P2_1/c", "share_of_atoms": 0.679, "formation_energy_eV_per_atom": -1.645, "structure_is_from": "the Materials Project"}, {"formula": "TbSI", "space_group": "Pmmn", "share_of_atoms": 0.214, "formation_energy_eV_per_atom": -2.095, "structure_is_by_analogy": true}, {"formula": "SiS2", "space_group": "P2_1/c", "share_of_atoms": 0.107, "formation_energy_eV_per_atom": -0.761, "structure_is_by_analogy": true}], "energy_above_that_mixture_meV_per_atom": 13}, "measured": ["Measured at an unlisted temperature: a = 15.645 Å, b = 7.614 Å, c = 10.647 Å and β = 98.94° (Hatscher and Urland, Zeitschrift für anorganische und allgemeine Chemie 627, 2198, 2001; COD 1535127). The relaxed volume is 1.1% larger. In the measured cell, the relaxed fractional coordinates put every atom within 0.04 Å of its measured place.", "Measured: density 4.858 g/cm³ (single crystal, calculated from X-ray cell).", "Measured: volume 22.37 Å³/atom (diffraction)."], "structure": {"cell": {"a": 15.743, "b": 7.649, "c": 10.665, "beta": 99.41}, "sites": [["Tb", "4e", 0, 0.1143, 0.25], ["Tb", "8f", 0.2014, 0.3745, 0.6802], ["Si", "8f", 0.158, 0.0383, 0.0241], ["S", "8f", 0.0682, 0.1641, 0.5319], ["S", "8f", 0.1432, 0.2514, 0.1442], ["S", "8f", 0.147, 0.0982, 0.829], ["S", "8f", 0.2178, 0.4332, 0.4131], ["I", "4e", 0, 0.5199, 0.25]], "relaxed_in": "r²SCAN", "before_relaxation": {"source": "a measured one from the Crystallography Open Database", "space_group": "C2/c", "cell": {"a": 15.645, "b": 7.614, "c": 10.647, "beta": 98.94}, "sites": [["Tb", "4e", 0, 0.1114, 0.25], ["Tb", "8f", 0.1995, 0.3763, 0.6796], ["Si", "8f", 0.1581, 0.0385, 0.025], ["S", "8f", 0.0673, 0.1632, 0.5349], ["S", "8f", 0.1425, 0.2524, 0.1439], ["S", "8f", 0.1475, 0.0985, 0.83], ["S", "8f", 0.2171, 0.4328, 0.4132], ["I", "4e", 0, 0.5212, 0.25]]}}, "notes_on_the_results": {"notes": ["Through its 8 S and 1 I, Tb1 shares edges with 8 Tb and 4 Si, and corners with 2 Tb. Through its 8 S and 1 I, Tb2 shares faces with 2 Tb, edges with 4 Tb and 3 Si, and corners with 4 Tb and 2 Si. Through its 4 S, Si shares edges with 5 Tb, and corners with 2 Tb.", "The formation energy is relative to hcp Tb (taken without spin, though weak 5d moments would lower that metal by about 20 meV per atom in r²SCAN with 4f frozen), diamond Si, orthorhombic S₈ and solid I₂.", "The SiS₂ in the mixture lies 2 meV per atom below a measured form, which is in space group Ibam (COD 1010272).", "The relaxed crystal is itself among the listed phases, one from the Materials Project, and the Materials Project or the COD lists a sample in its space group.", "No moments survive from a start with parallel spins.", "The band gap is direct, at Γ.", "In VASP's r²SCAN, the gap with spin–orbit coupling is 2.76 eV, against 2.86 eV without it. Its band edges weren't searched for again with spin–orbit coupling, so its gap with that may be too wide."]}, "run_times": {"relaxation_and_ground_state": ["The learned potential PET-OMat, first guess at the structure, which DFT may not use (28 atoms): 8 s on 4 vCPUs (Intel Xeon).", "Our DFT code, r²SCAN single point, 2 runs (28 atoms): 13 s (18 k-points, spin-polarised) and 16 s (72 k-points) on 16 vCPUs (AMD EPYC).", "Our DFT code, r²SCAN relaxation (28 atoms, 18 k-points, 6 steps): 15 s on 16 vCPUs (AMD EPYC).", "Our DFT code, r²SCAN single point with band energies, 2 runs (28 atoms, 18 k-points): 10 s (bands at 15 k-points) and 24 s (bands at 51 k-points) on 16 vCPUs (AMD EPYC)."]}}